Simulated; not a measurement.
{"formula": "PrMg2Ni9", "space_group": "R-3m", "property": "magnetic moments under pressure", "method": {"name": "r²SCAN, from cells of slightly less and more volume with the shape and atoms relaxed, at 0 K", "program": "our DFT code", "known_error": "In our tests of r²SCAN on three strongly magnetic metals, the net moment's fall with pressure was within 12% of the measured one in two of them, but three times too small in YFe₂, and in 29 crystals whose d ln m/d ln V was 1 or more, another meta-GGA found no magnetic order in half, and typically differed by a factor of two in the rest; none of those tests used our PAW files with 4f in the core."}, "notes": ["The remaining notes are on the crystal's structure and ground state.", "Pr is calculated as trivalent, with its 4f electrons held in the core, so their moment and levels are left out. Its PAW file is pslibrary's, regenerated with an added f projector that was set by agreement with VASP."], "caution": "The crystal's structure or ground state is in some doubt; see the notes after the results.", "structure": {"cell": {"a": 4.863, "c": 23.447}, "sites": [["Pr", "3a", 0, 0, 0], ["Mg", "6c", 0, 0, 0.1448], ["Ni", "3b", 0, 0, 0.5], ["Ni", "6c", 0, 0, 0.3337], ["Ni", "18h", 0.1653, 0.8347, 0.2483]], "relaxed_in": "r²SCAN", "starting_structure": "a calculated one from the Materials Project"}, "values": {"log_moment_slope_with_log_volume": 1.36, "hydrostatic_bulk_modulus_GPa": 142}, "ground_state": {"method": "r²SCAN", "program": "our DFT code", "energy_above_hull_meV_per_atom": 4, "magnetic_order_without_4f_moments": "ferromagnetic"}, "notes_on_the_results": {"notes": ["With 2% less and more volume (steps of 0.02 in ln V), and the shape and atoms relaxed, in the same magnetic order, the pressure changes by +2.98 and −2.72 GPa, which is a bulk modulus of 142 GPa. Each 1% of volume changes a by 0.35% and c by 0.30%.", "The integral of the spin density's size, which is 0.38 μB per atom, changes by −2.68% when squeezed and by +2.75% when stretched, so d ln m/d ln V is 1.36. The net moment changes by −0.059 and +0.061 μB per formula unit.", "The remaining notes are on the crystal's structure and ground state.", "DFT often gives a metal weak moments, outside its 4f shells, that the real one lacks, so this one's may not be real. In the real crystal, ordered 4f spins can induce such weak moments, and set their order."]}, "run_times": {"this_property": ["Our DFT code, r²SCAN relaxation in a fixed cell, 5 runs (12 atoms, 500 k-points, spin-polarised): from 18 s (1 step) to 37 s (3 steps) on 16 vCPUs (AMD EPYC), summing to 2.3 min."]}}